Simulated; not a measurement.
{"formula": "MnFeAs", "space_group": "Pnma", "property": "magnetic ground state among collinear orders", "method": {"name": "r²SCAN", "program": "dft", "known_error": "On metals of V to Ni other than oxides and halides in our tests, it told rightly whether a magnet has a net moment or is an antiferromagnet in 82 of 96, made strong magnets' net moments 14% too large on average, and gave moments to 13 of 22 that have no magnetic order. Its competing phases and elements may have used any of our builds. Put on one zero, their energies agreed within 0.13 meV per atom in nine of ten, but about one magnetic run in fifty ended in another state."}, "notes": ["The moments are spins alone, and a site's is that within a sphere whose radius is about 0.4 of its atom's shortest bond.", "The polarisation is averaged over about 0.1 eV.", "Moments that are too large can reverse the polarisation's sign, as they do in iron.", "r²SCAN puts the magnetic metals Cr, Fe and Co too low in energy beside many of their compounds, so one that has been made can seem unstable, most of all where that element is among its competing phases.", "In our tests r²SCAN made most magnetic metals' net moments too large, a few by over half. A weak moment can be several times too large, and even a large one may not be real.", "r²SCAN's large moments on Mn made several metals' volumes over 5% too large in our tests."], "caution": "Some of these results are doubtful; see the notes after them.", "structure": {"cell": {"a": 6.507, "b": 3.665, "c": 7.298}, "sites": [["Mn", "4c", 0.0486, 0.25, 0.1694], ["Fe", "4c", 0.1188, 0.25, 0.5535], ["As", "4c", 0.2454, 0.25, 0.8655]], "relaxed_in": "r²SCAN", "starting_structure": "a calculated one from the Alexandria database"}, "values": {"magnetic_order": "ferrimagnetic", "kind_of_order_is_decided_in_this_method": true, "net_moment_μB_per_formula_unit": 1.91, "magnetisation_T": 0.51, "site_moments_μB": {"Mn": [3.85, 3.81, -3.88], "Fe": [2.65, 2.61, -2.6], "As": -0.01}, "spin_polarisation_at_fermi_level_percent": 5, "list_of_orders": [{"order": "the ground state's order (spins opposed in none of the Fe–Fe pairs at 2.52 Å, 3/4 of the Fe–Mn pairs at 2.84 Å, 3/4 at 2.94 Å and 1/4 at 2.96 Å)", "energy_meV_per_magnetic_atom": -43}, {"order": "spins opposed in none of the Fe–Fe pairs at 2.52 Å, all of the Fe–Mn pairs at 2.84 Å, all at 2.94 Å and none at 2.96 Å", "energy_meV_per_magnetic_atom": -33}, {"order": "spins opposed in none of the Fe–Fe pairs at 2.52 Å, half of the Fe–Mn pairs at 2.84 Å, half at 2.94 Å and half at 2.96 Å", "energy_meV_per_magnetic_atom": -30}, {"order": "Fe opposed to Mn (spins opposed in none of the Fe–Fe pairs at 2.52 Å, all of the Fe–Mn pairs at 2.84 Å, all at 2.94 Å and all at 2.96 Å)", "energy_meV_per_magnetic_atom": -5.3}, {"order": "parallel spins", "energy_meV_per_magnetic_atom": 0}, {"order": "spins opposed in all of the Fe–Fe pairs at 2.52 Å, all of the Fe–Mn pairs at 2.84 Å, none at 2.94 Å and none at 2.96 Å", "energy_meV_per_magnetic_atom": 63}]}, "ground_state": {"method": "r²SCAN", "program": "dft", "energy_above_hull_meV_per_atom": 75}, "notes_on_the_results": {"notes": ["By their coarse meshes of k-points, the list's energies can be several meV off.", "Another structure of this formula, one from the Materials Project in space group P4/nmm, lies 69 meV per atom below the crystal.", "Spins are parallel out to 2.52 Å, and opposed in 3/4 of the Fe–Mn pairs at 2.84 Å and in 3/4 at 2.94 Å.", "This is the lowest state found from 75 collinear starts. The list's distances and energies, per Mn or Fe atom, are from rougher runs with fewer k-points, on one structure close to the final one. With the two compared states relaxed and with the full k-points, this state lies 27 meV per Mn or Fe atom below parallel spins. The list leaves out further states, from −22 up.", "In its magnetic order, a distortion strains the crystal by up to 0.4% and shifts atoms by up to 0.07 Å, which is averaged out in the structure that is given."]}}